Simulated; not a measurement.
{"formula": "Sr3Y2UP6", "space_group": "C2/m", "property": "phonon spectrum", "method": {"name": "harmonic phonons by finite displacements in r²SCAN+rVV10", "program": "The DFT code for the forces and phonopy 4.13 for the interpolation, with our own scripts for the force constants and sums", "known_error": "In our tests of r²SCAN on insulators without moments, the highest optical frequency at Γ, without any longitudinal shift, was typically 1.3% from the measured one (91 crystals) and the entropy at 298 K 1.2% (62), with nine in ten within about 6 and 4%, but one soft polar mode was 30% too low."}, "notes": ["The force constants are from frozen waves at 6 distinct wavevectors, on a superlattice that is at least 14 Å across.", "The LO–TO splitting is from Born charges and ε∞ found by perturbation theory with r²SCAN.", "The optical frequencies at Γ are without the shift of the longitudinal modes.", "The sums over the modes are given whether or not the crystal survives to each temperature, and leave out anharmonicity and thermal expansion.", "An instability between the calculated wavevectors could be missed, as could a weak one to a uniform strain.", "The Debye temperature is that of a Debye spectrum with the same mean frequency, and can lie far from the usual one, which rests on the sound waves.", "The dispersion's lines are in the reciprocal axes of the conventional cell, and run from Γ up to the wave that doubles the primitive cell. A point with * is interpolated, which is least sure for the lowest branches, and can make a real mode imaginary. At ζ = 0 the longitudinal modes have their shift for that direction.", "Wavevectors q are in the reciprocal axes of the conventional cell. After ≡ comes the shortest equivalent one.", "The vibrations are calculated without spin–orbit coupling, which can shift them with such heavy atoms.", "The remaining notes are on the crystal's structure and ground state.", "With spin–orbit coupling a gap in r²SCAN+rVV10 is usually too narrow, so it needn't be nearer the real one than the gap without."], "caution": "The crystal's structure or ground state is in some doubt; see the notes after the results.", "values": {"has_imaginary_modes": false, "highest_frequency_cm-1": 316, "optical_frequencies_at_gamma_cm-1": [104, 110, 111, 115, 117, 122, 124, 126, 127, 127, 150, 154, 155, 156, 170, 223, 224, 229, 230, 234, 235, 236, 238, 240, 241, 253, 254, 256, 258, 262, 266, 278, 314], "highest_longitudinal_frequency_at_gamma_cm-1": 315, "frequencies_at_zone_boundary_cm-1": {"q = (1, 0, 0) ≡ (0, 1, 0)": [63, 76, 80, 95, 100, 100, 106, 108, 121, 121, 123, 124, 133, 138, 141, 143, 152, 179, 223, 229, 230, 231, 233, 235, 236, 237, 243, 249, 249, 255, 264, 266, 268, 287, 304, 314], "q = (0, 0, 1/2)": [66, 66, 84, 87, 95, 115, 116, 119, 122, 124, 125, 127, 127, 134, 151, 152, 155, 156, 226, 228, 230, 231, 234, 234, 236, 236, 242, 243, 252, 254, 256, 260, 265, 289, 312, 316], "q = (1/2, 1/2, 0)": [68, 79, 80, 93, 100, 104, 111, 113, 119, 119, 121, 131, 133, 139, 142, 147, 155, 161, 227, 230, 230, 233, 234, 236, 236, 241, 243, 247, 248, 255, 261, 267, 270, 287, 301, 312], "q = (1/2, 1/2, 1/2)": [76, 80, 86, 89, 97, 100, 103, 105, 105, 116, 119, 124, 138, 140, 143, 151, 158, 179, 224, 227, 228, 231, 231, 237, 238, 238, 241, 248, 250, 253, 259, 273, 275, 284, 293, 313], "q = (1, 0, 1/2) ≡ (0, 1, 1/2)": [78, 86, 88, 89, 95, 101, 103, 103, 115, 118, 119, 124, 141, 141, 145, 148, 161, 164, 226, 231, 232, 232, 234, 234, 236, 240, 240, 245, 251, 252, 260, 278, 278, 283, 285, 311]}, "dispersion_cm-1": {"(ζ, 0, 0)": {"ζ = 0": [0, 0, 0, 104, 110, 111, 115, 117, 122, 124, 126, 127, 127, 151, 154, 155, 156, 171, 223, 224, 230, 231, 235, 236, 238, 240, 241, 253, 253, 254, 258, 262, 265, 278, 314, 315], "ζ = 1/2*": [76, 77, 87, 90, 95, 104, 108, 111, 117, 122, 122, 125, 129, 143, 147, 148, 157, 161, 226, 228, 229, 232, 236, 236, 236, 242, 244, 247, 251, 254, 260, 263, 273, 283, 304, 314], "ζ = 1": [63, 76, 80, 95, 100, 100, 106, 108, 121, 121, 123, 124, 133, 138, 141, 143, 152, 179, 223, 229, 230, 231, 233, 235, 236, 237, 243, 249, 249, 255, 264, 266, 268, 287, 304, 314]}, "(0, ζ, 0)": {"ζ = 0": [0, 0, 0, 104, 110, 111, 115, 117, 122, 124, 126, 127, 127, 150, 155, 155, 156, 170, 223, 224, 229, 234, 235, 236, 238, 240, 241, 253, 254, 254, 256, 262, 265, 278, 314, 314], "ζ = 1/2*": [34, 48, 67, 99, 103, 106, 112, 114, 115, 120, 124, 128, 131, 135, 143, 162, 163, 171, 226, 226, 229, 231, 231, 235, 242, 242, 243, 247, 253, 255, 256, 262, 275, 276, 309, 314], "ζ = 1": [63, 76, 80, 95, 100, 100, 106, 108, 121, 121, 123, 124, 133, 138, 141, 143, 152, 179, 223, 229, 230, 231, 233, 235, 236, 237, 243, 249, 249, 255, 264, 266, 268, 287, 304, 314]}, "(0, 0, ζ)": {"ζ = 0": [0, 0, 0, 104, 111, 111, 115, 117, 122, 124, 126, 127, 127, 151, 154, 155, 156, 181, 223, 224, 230, 230, 234, 235, 236, 238, 240, 248, 253, 254, 258, 258, 265, 278, 314, 315], "ζ = 1/4*": [40, 40, 60, 98, 102, 112, 115, 116, 121, 124, 125, 127, 127, 151, 153, 154, 157, 165, 225, 226, 230, 232, 232, 234, 237, 237, 242, 245, 252, 253, 258, 258, 265, 284, 313, 316], "ζ = 1/2": [66, 66, 84, 87, 95, 115, 116, 119, 122, 124, 125, 127, 127, 134, 151, 152, 155, 156, 226, 228, 230, 231, 234, 234, 236, 236, 242, 243, 252, 254, 256, 260, 265, 289, 312, 316]}}, "density_of_states": {"bin_width_cm-1": 20, "percent_of_modes": [0, 0, 1, 4, 7, 14, 11, 8, 4, 0, 0, 21, 15, 6, 3, 4]}, "mean_frequency_cm-1": 185, "mean_frequency_by_element_cm-1": {"Sr": 124, "Y": 145, "U": 118, "P": 239}, "debye_temperature_of_the_mean_frequency_K": 355, "widest_gap_cm-1": 41, "branch_groups": [{"branches": 18, "range_cm-1": [0, 181], "kinetic_energy_percent": {"Sr": 47, "Y": 29, "U": 15}}, {"branches": 18, "range_cm-1": [222, 316], "kinetic_energy_percent": {"P": 91}}], "zero_point_energy_meV_per_atom": 34.4, "vibrational_free_energy_meV_per_atom": {"50 K": 34, "100 K": 31, "200 K": 14, "298 K": -13, "600 K": -139, "1000 K": -366}, "vibrational_entropy_J_per_K_mol_atoms": {"50 K": 2.6, "100 K": 9.5, "200 K": 22.2, "298 K": 31.1, "600 K": 47.8, "1000 K": 60.4}, "isochoric_heat_capacity_J_per_K_mol_atoms": {"50 K": 5.9, "100 K": 14.5, "200 K": 21.3, "298 K": 23.2, "600 K": 24.5, "1000 K": 24.8}, "isochoric_specific_heat_at_298_K_J_per_g_K": 0.321, "mean_on_site_force_constant_N_per_m": {"Sr": 87, "Y": 124, "U": 248, "P": 109}, "rms_displacement_along_one_axis_at_298_K_Å": {"Sr": 0.086, "Y": 0.078, "U": 0.066, "P": 0.083}, "rms_displacement_along_one_axis_at_0_K_Å": {"Sr": 0.041, "Y": 0.038, "U": 0.027, "P": 0.05}, "rms_displacement_by_axis_at_298_K_Å": {"Sr": {"a": 0.088, "b": 0.087, "c": 0.085}, "Y": {"a": 0.076, "b": 0.076, "c": 0.08}, "U": {"a": 0.065, "b": 0.065, "c": 0.067}, "P": {"a": 0.083, "b": 0.083, "c": 0.082}}}, "structure": {"cell": {"a": 7.105, "b": 12.302, "c": 7.322, "beta": 108.87}, "sites": [["Sr", "2a", 0, 0, 0], ["Sr", "4g", 0, 0.3297, 0], ["Y", "4h", 0, 0.1661, 0.5], ["U", "2d", 0, 0.5, 0.5], ["P", "4i", 0.257, 0, 0.7158], ["P", "8j", 0.2301, 0.3417, 0.7162]], "relaxed_in": "r²SCAN+rVV10", "starting_structure": "a calculated one from the Alexandria database"}, "ground_state": {"method": "r²SCAN+rVV10", "program": "dft", "energy_above_hull_meV_per_atom": 26, "magnetic_order": "none"}, "notes_on_the_results": {"notes": ["The zone's boundary is listed only where a wave doubles the cell. The softest mode there has 42% of its kinetic energy on U, 35% on Sr and 15% on P. Sr moves furthest.", "The remaining notes are on the crystal's structure and ground state.", "At its size, the gap in r²SCAN+rVV10 is typically 20 to 40% too narrow, by our tests, and can be under half the real one."]}, "run_times": {"this_property": ["r²SCAN+rVV10 single point, 99 runs: from 12 s (12 atoms, 192 k-points) to 2.2 min (24 atoms, 96 k-points) on 16 vCPUs, summing to 58 min.", "r²SCAN DFPT permittivity and Born charges with their ground state (12 atoms, 84 k-points, 128-point k-mesh for the field's response in a reduced basis, 1,152-point k-mesh for the sum of the electric susceptibility): 6.1 min on 16 vCPUs (Intel Xeon).", "phonopy, phonon spectrum and thermal properties from given force constants (12 atoms): 4 s on 4 vCPUs (AMD EPYC).", "phonopy, phonon density of states from given force constants (12 atoms): 3 s on 4 vCPUs (AMD EPYC).", "phonopy, phonon dispersion from given force constants (12 atoms): 2 s on 4 vCPUs (AMD EPYC).", "Together these used 17 vCPU-hours."]}}